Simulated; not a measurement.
{"formula": "Sr2CoPN", "space_group": "P2_1/m", "property": "dielectric response", "method": {"name": "r²SCAN finite displacements for the vibrations and the Born charges, by forces and Berry phases, and HSE06 perturbation theory for the electronic permittivity, at 0 K, in its magnetic order and averaged over that order's domains", "program": "dft", "known_error": "In our tests of this method on magnetic insulators in which HSE06 gave a value, most of them with a U, the electronic permittivity was typically 5% from the measured one (12 crystals, whose mean errors reached 10%), and the static one typically 7% (15, many measured at room temperature, whose mean errors reached 21%)."}, "notes": ["Perturbation theory here doesn't take r²SCAN with spin, so the electronic permittivity is HSE06's, on the same structure.", "The indices and the reflectance, at normal incidence, hold well below the gap and above the vibrations, and the polarisability is by Clausius and Mossotti's relation. A single permittivity is a mean over directions, and the single index and the reflectance follow from the mean electronic permittivity. The principal indices are listed lowest first, and the birefringence is their spread.", "Tensors have x along a and y in the plane of a and b, and a Born tensor is that of the atom at its site's listed position, with a row for each direction of the field. An element's sites are numbered in the structure's order.", "The listed frequencies are harmonic, at Γ and transverse, with each degenerate set given once. Stability away from Γ wasn't calculated.", "The remaining notes are on the crystal's structure and ground state.", "r²SCAN's large moments can open a gap in a chalcogenide or pnictide of Fe, Co or Ni that is really a metal, as FeSe is, though a real gap may also be over twice as wide.", "r²SCAN can choose the wrong magnetic order, or give one to a crystal that really has none.", "r²SCAN puts the magnetic metals Cr, Fe and Co too low in energy beside many of their compounds, so this crystal's energy above the hull may be too high."], "caution": "Some of these results are doubtful; see the notes after them.", "structure": {"cell": {"a": 6.479, "b": 3.912, "c": 8.83, "beta": 109.77}, "sites": [["Sr", "2e", 0.1998, 0.25, 0.3836], ["Sr", "2e", 0.2238, 0.25, 0.9713], ["Co", "2e", 0.5208, 0.25, 0.7506], ["P", "2e", 0.6724, 0.25, 0.2977], ["N", "2e", 0.8099, 0.25, 0.8259]], "relaxed_in": "r²SCAN", "starting_structure": "a calculated one from the Alexandria database"}, "values": {"static_permittivity": 17.0, "electronic_permittivity": 8.15, "ionic_permittivity": 8.84, "refractive_index": 2.85, "principal_refractive_indices": [2.415, 2.596, 3.446], "birefringence": 1.03, "reflectance_below_the_gap": 0.231, "electronic_polarisability_Å3_per_formula_unit": 17.7, "static_permittivity_tensor": [[14.7, 0, 0.6], [0, 23.4, 0], [0.6, 0, 12.9]], "electronic_permittivity_tensor": [[6.61, 0, 0.32], [0, 11.9, 0], [0.32, 0, 5.96]], "born_charges_e": [{"site": "Sr1", "mean": 2.21, "tensor": [[2.58, 0, -0.06], [0, 1.53, 0], [-0.24, 0, 2.52]]}, {"site": "Sr2", "mean": 2.25, "tensor": [[2.53, 0, 0.11], [0, 1.49, 0], [0.27, 0, 2.73]]}, {"site": "Co", "mean": 1.44, "tensor": [[0.28, 0, 0.62], [0, 5.18, 0], [0.58, 0, -1.15]]}, {"site": "P", "mean": -3.16, "tensor": [[-1.95, 0, 0.06], [0, -5.65, 0], [0.02, 0, -1.87]]}, {"site": "N", "mean": -2.74, "tensor": [[-3.44, 0, -0.72], [0, -2.56, 0], [-0.63, 0, -2.22]]}], "infrared_active_frequencies_cm-1": [97, 99, 110, 152, 158, 176, 200, 268, 282, 293, 298, 703], "permittivity_that_each_adds": [0.0, 0.18, 0.0, 1.86, 1.7, 0.38, 0.04, 0.02, 3.14, 0.52, 0.72, 0.28], "other_optical_frequencies_cm-1": [71, 90, 103, 110, 119, 123, 151, 162, 176, 183, 272, 290, 300, 307, 718], "highest_polar_longitudinal_frequency_cm-1": 748}, "ground_state": {"method": "r²SCAN", "program": "dft", "energy_above_hull_meV_per_atom": 60, "magnetic_order": "antiferromagnetic"}, "notes_on_the_results": {"notes": ["Of the 8.84 that the ions add to the mean permittivity, 3.14 comes from the vibration at 282 cm⁻¹ (kinetic energy 66% N, 17% P and 14% Co), 1.86 from that at 152 cm⁻¹ (47% Sr, 26% P and 23% Co) and 1.70 from that at 158 cm⁻¹ (38% Sr, 34% Co and 27% P). The lowest vibration that adds 0.1 or more is at 99 cm⁻¹ (97% Sr), and adds 0.18. The polar vibrations' mean frequency, weighted by what each adds and taken over inverse squares, is 194 cm⁻¹.", "The lowest optical vibration's kinetic energy is 45% Co, 40% Sr and 11% P, and the highest one's 85% N and 15% Co.", "Where the gap without exact exchange is narrow or closed, as it is here, HSE06's electronic permittivity can be far off.", "Whether it has a gap depends on its magnetic state, since it is a metal in at least one other that was tried.", "The structure's symmetry forbids piezoelectricity.", "For comparison, the crystal was relaxed again and calculated wholly in PBEsol, with a U of 3.32 eV on Co. Its volume there is 2.5% smaller. Its gap on the k-mesh is then 0.95 eV. That gives a mean electronic permittivity of 12.39 and a static one of 20.6, with the lowest vibration at 73 cm⁻¹. That relaxation, and any run in PBEsol with phonons or Berry phases, count in this record's times, but not in its values."]}, "run_times": {"this_property": ["r²SCAN finite-difference Γ-point phonons with their ground state (20 atoms, 48 k-points, spin-polarised): 16 min on 16 vCPUs (Intel Xeon).", "r²SCAN single point with Berry-phase polarisation, 31 runs (20 atoms, 150 k-points, spin-polarised): 43 s to 3.5 min each on 16 vCPUs, summing to 55 min.", "HSE06 single point (20 atoms, 24 k-points, spin-polarised): 70 s on 16 vCPUs (Intel Xeon).", "HSE06 DFPT permittivity and Born charges with their ground state (20 atoms, 24 k-points, further k-points of its own for the field's response, spin-polarised): 17 min on 32 vCPUs (Intel Xeon).", "PBEsol+U single point, 4 runs (20 atoms, spin-polarised): from 5 s (32 k-points) to 46 s (128 k-points) on 16 vCPUs, summing to 76 s.", "PBEsol+U single point, 2 runs (20 atoms, 18 k-points, spin-polarised, light settings): 8 s each on 4 vCPUs (Intel Xeon).", "PBEsol+U search for the lowest filling of the orbitals, 2 runs (20 atoms, 8 k-points, spin-polarised, light settings): 9 to 45 s each on 4 vCPUs (Intel Xeon).", "PBEsol+U relaxation (20 atoms, 48 k-points, spin-polarised, 5 steps): 48 s on 16 vCPUs (Intel Xeon).", "PBEsol+U single point with band energies, 3 runs (20 atoms, 112 k-points, spin-polarised): from 28 s (bands at 137 k-points) to 84 s (bands at 218 k-points) on 16 vCPUs, summing to 2.4 min.", "PBEsol+U DFPT Γ-point phonons, permittivity and Born charges with their ground state (20 atoms, 60 k-points, further k-points of its own for the field's response, spin-polarised): 9.6 min on 16 vCPUs (Intel Xeon).", "Together these used 32 vCPU-hours."]}}